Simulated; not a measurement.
{"material": "amorphous Si₄₇B₂₅Zn₁₆La₁₂ oxide", "nominal_atomic_percent": {"B": 9.42, "La": 4.52, "O": 62.34, "Si": 17.7, "Zn": 6.03}, "how_its_cells_were_made": "The learned potential PET-MAD-S 1.6 cooled 6 melts of about 100 atoms (starting temperature 4200 to 4400 K) at 110 to 120 K/ps, with its pressure corrected to DFT's, to 45% of their starting temperature, and then to 300 K in a few ps. VASP, in r²SCAN+rVV10 without spin, then relaxed each glass's atoms and volume at 0 K. Springs kept the hot anions from pairing. So fast a quench leaves more disorder than a real glass has, and the composition may really crystallise or unmix.", "cell": "Number 6 of 6. One cell's values scatter about the glass's.", "atoms_in_the_cell": {"B": 10, "La": 4, "O": 63, "Si": 18, "Zn": 6}, "structure": {"method": "A learned potential's quench, last relaxed in r²SCAN+rVV10 by our DFT code.", "cubic_cell_side_angstrom": 11.226, "positions_angstrom": {"B": [[3.57, 0.16, 3.24], [0.72, 3.26, 8.31], [10.93, 2.34, 4.03], [5.14, 2.89, 9.12], [7.99, 4.58, 10.45], [1.55, 2.77, 0.41], [8.01, 2.76, 2.4], [0.92, 0.48, 10.87], [0.04, 0.83, 7.3], [9.75, 6.22, 6.2]], "La": [[2.14, 4.3, 2.71], [5.91, 6.29, 9.0], [6.47, 5.77, 2.4], [2.53, 0.44, 8.5]], "O": [[8.63, 6.94, 2.03], [2.23, 6.12, 6.5], [4.65, 7.83, 2.95], [0.2, 5.74, 2.0], [3.37, 6.19, 8.84], [5.61, 10.55, 10.53], [0.99, 6.84, 4.21], [7.78, 1.38, 8.95], [4.32, 6.1, 1.06], [1.91, 2.13, 1.73], [9.73, 2.56, 4.69], [2.2, 0.06, 3.19], [7.74, 4.4, 5.0], [0.56, 0.11, 0.95], [7.78, 4.05, 9.17], [0.85, 0.01, 6.63], [8.51, 6.7, 5.96], [6.84, 2.28, 3.06], [4.24, 10.26, 3.56], [10.88, 8.33, 2.42], [3.61, 10.34, 6.78], [4.28, 1.32, 3.05], [4.98, 4.04, 9.76], [7.62, 8.22, 9.53], [8.45, 2.87, 6.93], [2.37, 3.89, 0.27], [3.33, 5.67, 4.13], [3.24, 9.64, 9.59], [10.23, 8.34, 8.82], [6.18, 10.64, 7.43], [10.02, 0.57, 7.78], [4.17, 8.6, 0.59], [0.72, 2.03, 7.66], [6.41, 5.55, 7.03], [7.14, 5.42, 11.02], [8.85, 10.43, 9.74], [10.06, 4.86, 6.12], [2.97, 8.25, 4.96], [11.02, 1.13, 3.27], [0.15, 3.21, 0.58], [1.57, 1.71, 10.61], [9.23, 4.25, 11.02], [1.85, 4.0, 8.08], [4.59, 1.68, 9.66], [8.63, 9.68, 2.24], [0.74, 3.17, 4.09], [8.19, 4.11, 2.33], [9.9, 1.61, 10.32], [5.0, 8.33, 7.9], [5.86, 2.75, 7.97], [8.85, 1.92, 1.79], [9.64, 8.43, 0.12], [6.3, 6.47, 4.48], [10.96, 3.67, 9.14], [0.78, 10.93, 9.79], [4.82, 3.72, 2.08], [5.78, 1.64, 0.83], [10.7, 7.12, 6.55], [3.64, 0.07, 0.34], [0.76, 6.34, 8.69], [1.4, 8.6, 7.6], [5.46, 8.99, 5.39], [2.15, 7.5, 1.95]], "Si": [[2.09, 5.62, 8.06], [9.23, 0.68, 9.19], [9.37, 8.35, 1.74], [3.73, 7.45, 1.65], [1.09, 0.86, 2.3], [0.13, 7.64, 7.93], [4.99, 0.82, 10.98], [7.47, 2.79, 8.18], [5.09, 9.61, 6.87], [0.69, 7.14, 2.63], [2.42, 6.63, 4.99], [4.08, 9.86, 10.89], [5.41, 2.25, 2.34], [4.39, 8.8, 4.23], [10.38, 3.15, 10.57], [9.03, 3.67, 5.64], [7.14, 5.82, 5.64], [9.11, 8.77, 9.89]], "Zn": [[3.12, 8.09, 8.44], [9.63, 5.21, 1.66], [6.81, 9.89, 8.98], [4.18, 4.32, 0.23], [9.06, 0.18, 2.18], [1.89, 9.68, 6.08]]}}, "density": {"method": "The volume that VASP's r²SCAN+rVV10 gave after the learned potential's quench.", "known_error": "It was 4% from the measured density (root mean square) in 45 oxide glasses and dense films.", "g_per_cm3": 3.02}, "thermal_conductivity": {"method": "Calculated by the harmonic theory of Allen and Feldman, in r²SCAN+rVV10 without spin, by our plane-wave PAW DFT code. That relaxed the cell's atoms again at its volume, to 0.003 eV/Å, and found its force constants by perturbation theory, at 500 eV and Γ. They were interpolated to 4×4×4 wavevectors, with the long-ranged forces of the Born charges. A mode's diffusivity sums its couplings to the others by the heat flux, and we gave that sum's delta function a Gaussian's standard deviation of 1.4 meV, which is four spacings of the lower half of the modes. The modes have Bose–Einstein statistics, and the structure is frozen at every temperature. Anharmonicity, the long free paths of sound waves, any electrons' heat and a film's interfaces are left out.", "known_error": "It usually reads low, and it failed its check on films. For about 55 bulk oxide glasses at room temperature, it gave a median 0.8 of the measured value, and 0.65 to 1.1 for eight in ten. About a quarter of those were measured as diffusivities, which we multiplied by our own heat capacities. For 19 oxide and nitride films the median was 0.8 too, but that range was 0.5 to 1.6, and it predicted the changes between one laboratory's films no better than assuming none. In–Zn and In–Ga–Zn oxides read 0.45 to 0.75, and no oxide of Hf or Zr could be checked. Other temperatures are nearly unchecked, and the cold values can be much lower still, as Si₃N₄'s was at 100 K.", "cautions": ["Some of these results are doubtful; see the notes after them."], "at_300_k_w_per_m_k": 0.597, "along_x_y_and_z_at_300_k_w_per_m_k": [0.574, 0.67, 0.546], "by_temperature_w_per_m_k": {"100 K": 0.349, "150 K": 0.446, "200 K": 0.512, "250 K": 0.56, "300 K": 0.597, "400 K": 0.649, "500 K": 0.684, "600 K": 0.708}, "notes_on_the_results": {"cautions": ["In this cell, some interpolated modes away from Γ are imaginary, and are left out."]}}, "dielectric_response": {"method": "Perturbation theory in r²SCAN+rVV10 by our DFT code, on a shifted 2×2×2 mesh, with the ions' part from the harmonic modes at Γ. One soft mode can dominate that part in a cell.", "known_error": "These weren't themselves checked against measurements. In 356 oxide cells both constants were a median 2% above those of a method in VASP, whose static constant erred by about 25% against measured oxides. That one was 1.6 to 1.8 times too high for five of nine films with much La or Zr, and only 0.4 to 0.6 of the four highest measured constants, those of Nb₂O₅, SrTa₂O₆, LaLuO₃ and a bismuth borate.", "electronic_dielectric_constant": 2.5, "static_dielectric_constant": 7.14, "mean_born_charges_e": {"B": 2.21, "La": 3.81, "O": -1.7, "Si": 3.23, "Zn": 1.95}}, "run_times": ["r²SCAN+rVV10 relaxation, perturbation theory with a field and Allen–Feldman sums in our DFT code (101 atoms): 503 s on 16 vCPUs (AMD EPYC)."]}